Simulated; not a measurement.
{"property": "capture of carriers at a defect's level", "host": "α-quartz SiO₂", "formula": "SiO2", "space_group": "P3_221", "defect": "a vacancy of Si", "symbol": "v_Si", "level": "(-3/-4)", "method": "Every value is calculated by DFT, and not measured, in our plane-wave PAW DFT code. Each is under its method's name: the screened hybrid HSE06; DD-r²SCAN, which is r²SCAN with a share of 1/ε∞ = 0.417 of unscreened exact exchange; the middle-range hybrid HISS; or plain r²SCAN, whose gap is too narrow. The cell has 144 sites, on r²SCAN's lattice, with one mean-value k-point and smooth cutoffs centred on 510 eV (HSE06 and HISS) and 540 eV (DD-r²SCAN and r²SCAN). Each charge's start came from a search of many sites, shapes and spins in r²SCAN and HSE06, on an earlier build. HSE06 relaxed those starts. To find two states that a downhill path joins, one charge's structure is then given the other charge and relaxed. Each method relaxed both states at those spins, and followed each along the line through the minima, with closed shells kept unpolarised. Lower electronic states were searched for at both minima's structures, and not at the other points. The points take a looser SCF tolerance than the default, which moved a test's energy by under 0.2 meV. Where the carrier leaves its orbital on the defect, the difference of the two curves is extended as a straight line. Levels have Kumagai and Oba's correction (Phys. Rev. B 89, 195205), and count from that method's own band edges. The ions beyond the cell are added, as a second vibration that a point charge displaces, to the relaxation energies, Huang–Rhys factors, light, barriers and cross-sections. Cross-sections follow Alkauskas, Yan and Van de Walle (Phys. Rev. B 90, 075202), on each method's anharmonic curves. All take HSE06's electron–phonon coupling with the bands within 26 meV of the edge, uncorrected for the cell's charge, and a point charge's Sommerfeld factor at HSE06's harmonic mean mass. That analysis is by our own code. There is no spin–orbit coupling, dispersion term, vibrational entropy or narrowing of the gap by vibrations.", "lab_check": {"result": "This kind missed most of the marks that were set before it was compared with measurements. Only its levels passed. The figures are HSE06's, mostly for Si, Ge and GaN, and no gate oxide or silicon nitride was checked.", "levels": "Passed in HSE06 and DD-r²SCAN, and missed in the other two. 55 of 57 were found, and missed by 0.13 eV on average (10% of the gap), and by up to 0.67. DD-r²SCAN's missed by 0.13, HISS's by 0.18 and r²SCAN's by 0.28. Differences within a host missed by 0.14 eV, which is 90% of their mean size, though those over 0.2 eV had the right sign in 93% of pairs. The only three in oxides (Ga₂O₃ and ZnO) were all about 0.4 eV too shallow (34 to 71% of their depth). HSE06's gaps of GaN and AlN are 8% too narrow, and the other hybrids' 5 to 16% too wide. Oxides' gaps may be further off.", "relaxation_energies": "Missed. 20 were too large by 0.17 eV on average (53% of the measured mean), as an offset and not a factor, and the other hybrids' were larger still. In GaN about 0.07 eV of that comes from how the measured ones are defined. Changes within a host were good to 28%, and those over 0.1 eV had the right sign in 96% of pairs. Ten phonon energies were 37% too low, largely as they leave out the ions beyond the cell.", "light": "Missed. All 16 energies were too low, by 0.45 eV on average (17%; DD-r²SCAN's missed by 12% and HISS's by 11%) and by up to 1.3 in ZnO, though changes over 0.2 eV within a host all had the right sign. Ten widths in GaN were within 11% on average, but their order was unreliable.", "cross_sections": "Missed badly. 30 of 44 got a value. The 16 that release under three times their relaxation energy were off by a median factor of 10, and by up to 10⁵. The other 14 were off by a median factor of about 6,000, and by up to 10¹⁰ or more, nearly all too low, as were all 7 at attractive centres.", "barriers": "Missed. The cross-sections' own had a value for only 11, which missed by 0.02 eV on average, or as much as their size. Of the 16 classical barriers on the curves, 8 were under 0.1 eV, and the rest were 0.12 to 2.3 eV. So a high barrier or a small cross-section here doesn't show that the real capture is slow."}, "known_error": "A random sample, of 69 levels of 25 defects, was repeated in HSE06 in a cell about twice as large, at one k-point. In gaps over 2 eV the levels moved by 0.3% of the gap on average, the relaxation energies by 1.5% of their mean and the barriers by 5% of theirs. In narrower gaps those were 1.3%, 7% and 27%, the last mostly in a few cases. Cross-sections typically moved under twofold, but at worst by over 10⁵ (in Ge). By the later, fuller set of those repeats, about one in nine distances between the minima, and one in seven Huang–Rhys factors, moved by 10% or more. Searching 26 crossings in all coordinates changed their barriers by about 20% of their mean, and lowered 5 by over 0.1 eV. In a small cell, VASP's HSE06 repeated 172 sums of the two relaxation energies to 0.3% of their mean in the wider gaps, and to 0.5% in the narrower. In one more it ended in another electronic state, and was 55% higher. A barrier that rests on an extended curve is rough. Searching 61 defects again, with three times the random moves, found a lower state at 7 of their 183 stable charges (4%).", "definitions": "Q is the mass-weighted distance along the straight line from the higher charge's minimum (x = 0) to the lower's (x = 1). A charge's relaxation energy is its energy at the other's structure above its own minimum. Its phonon energy is from the cell's curvature along Q about that minimum, and its Huang–Rhys factor counts the phonons in its relaxation. A barrier on the curves is the least classical energy at which the two states meet, with the carrier at its band's edge. Tunnelling or a crossing off the line can make a real activation energy far lower, and a repulsive centre's field adds to it. Marcus's is (released − λ)²/4λ, for the mean relaxation energy λ, where the two are within twofold. A capture is inverted if it releases more than the final charge's relaxation energy. Light's energies are vertical ones, between the level and that band's edge. They're given where they lie in the gap and both charges keep the carrier on the defect, and don't show that it glows. A width is at half height, for a Gaussian. It takes one vibration along the line for all those in the cell, and so is narrower than they would give wherever soft and stiff ones both take part. A cross-section is for direct capture by many phonons alone, into one final structure, and is the coefficient over √(3kT/m), with the density-of-states mass. It leaves out capture through excited or hydrogen-like states, other vibrations, Auger capture and light, so a real one can be far larger. The carrier is taken to be in its band, though many oxides trap holes by themselves. A host's atom between the sites, with an empty site beside it, has sometimes just swung aside by about 1 Å, with its bonds whole. A small v is a vacancy.", "notes_with_values_in_HSE06_unless_they_name_another_method": ["Some of these results are doubtful; see the notes after them."], "band_gap_eV": {"HSE06": 7.82, "DD-r²SCAN": 10.58, "HISS": 8.97, "r²SCAN": 6.61}, "level_above_valence_band_eV": {"HSE06": 5.61, "DD-r²SCAN": 7.03, "HISS": 5.83, "r²SCAN": 4.74}, "distance_between_the_minima_u½Å": {"HSE06": 6.13, "DD-r²SCAN": 10.79, "HISS": 10.69, "r²SCAN": 5.54}, "longest_move_of_an_atom_Å": {"HSE06": 0.92, "DD-r²SCAN": 0.85, "HISS": 0.83, "r²SCAN": 0.82}, "part_of_each_relaxation_energy_from_ions_beyond_the_cell_eV": 0.33, "states": [{"charge": -3, "net_spin_μB": 1, "structure_in_HSE06": "One Si lies between the sites, with 4 O at 1.60 to 1.62 Å. One O lies between the sites, with 2 Si at 1.60 to 1.62 Å. One O lies between the sites, with 2 Si at 1.58 to 1.82 Å. A 4-fold site of Si is empty, 1.64 Å from the Si, 2.43 Å from the O and 5.17 Å from the O. A 4-fold site of Si is empty, 2.83 Å from the Si, 2.44 Å from the O and 2.67 Å from the O. A 2-fold site of O is empty, 1.73 Å from the Si, 1.14 Å from the O and 3.74 Å from the O. A 2-fold site of O is empty, 2.74 Å from the Si, 1.54 Å from the O and 1.47 Å from the O.", "relaxation_is_a_rough_one_from_an_extended_curve_in": "HISS", "relaxation_energy_eV": {"HSE06": 1.24, "DD-r²SCAN": 1.42, "HISS": 2.49, "r²SCAN": 0.9}, "phonon_energy_meV": {"HSE06": 20, "DD-r²SCAN": 19, "HISS": 18, "r²SCAN": 18}, "Huang_Rhys_factor": {"HSE06": 47.0, "DD-r²SCAN": 61.0, "HISS": 120.0, "r²SCAN": 33.0}}, {"charge": -4, "net_spin_μB": 0, "structure_in_HSE06": "One Si lies between the sites, with 4 O at 1.60 to 1.62 Å. One O lies between the sites, with 2 Si at 1.60 to 1.61 Å. One O lies between the sites, with 2 Si at 1.58 to 1.82 Å. A 4-fold site of Si is empty, 1.65 Å from the Si, 2.44 Å from the O and 5.19 Å from the O. A 4-fold site of Si is empty, 2.81 Å from the Si, 2.44 Å from the O and 2.69 Å from the O. A 2-fold site of O is empty, 1.72 Å from the Si, 1.16 Å from the O and 3.77 Å from the O. A 2-fold site of O is empty, 2.72 Å from the Si, 1.52 Å from the O and 1.49 Å from the O.", "relaxation_energy_eV": {"HSE06": 1.89, "DD-r²SCAN": 2.11, "HISS": 2.19, "r²SCAN": 1.59}, "phonon_energy_meV": {"HSE06": 21, "DD-r²SCAN": 36, "HISS": 36, "r²SCAN": 21}, "Huang_Rhys_factor": {"HSE06": 75.0, "DD-r²SCAN": 52.0, "HISS": 54.0, "r²SCAN": 62.0}}], "electron_capture": {"reaction": "v_Si(-3) + e⁻ → v_Si(-4)", "centre": "repulsive", "energy_released_eV": {"HSE06": 2.21, "DD-r²SCAN": 3.55, "HISS": 3.15, "r²SCAN": 1.86}, "barrier_on_the_curves_eV": {"HSE06": 0.01, "r²SCAN": 0.01}, "Marcus's_barrier_eV": {"HSE06": 0.07, "DD-r²SCAN": 0.45, "HISS": 0.07, "r²SCAN": 0.08}, "emitted_light_eV": {"HSE06": 0.33, "DD-r²SCAN": 1.45, "HISS": 0.95, "r²SCAN": 0.27}, "its_width_at_0_K_eV": {"DD-r²SCAN": 0.51, "HISS": 0.51}, "absorbed_light_that_frees_the_carrier_eV": {"HSE06": 3.45, "DD-r²SCAN": 4.97, "r²SCAN": 2.76}, "doubts_on_the_cross_section": "A point charge overstates the repulsion of so heavy or weakly screened a carrier.", "direct_multiphonon_cross_section_at_300_K_cm²": {"HSE06": "under 1e-24", "r²SCAN": "under 1e-24"}, "in_HSE06": {"coupling_eV_per_u½Å": 0.017, "coupling_taken_at": "v_Si(-4)", "Sommerfeld_factor_at_300_K": 1.3e-11}}, "hole_capture": {"reaction": "v_Si(-4) + h⁺ → v_Si(-3)", "centre": "attractive", "energy_released_eV": {"HSE06": 5.61, "DD-r²SCAN": 7.03, "HISS": 5.83, "r²SCAN": 4.74}, "barrier_rests_on_an_extended_curve_in": "DD-r²SCAN", "barrier_on_the_curves_eV": {"HSE06": "not found, as the level stops moving", "DD-r²SCAN": "over 2.5", "HISS": "not found, as too few points count", "r²SCAN": "not found, as the level stops moving"}, "Marcus's_barrier_eV": {"HSE06": "over 2.5", "DD-r²SCAN": "over 2.5", "HISS": 1.3, "r²SCAN": 2.47}, "emitted_light_eV": {"HSE06": 4.37, "DD-r²SCAN": 5.61, "r²SCAN": 3.85}, "its_width_at_0_K_eV": {"HSE06": 0.5, "r²SCAN": 0.5}, "absorbed_light_that_frees_the_carrier_eV": {"HSE06": 7.49, "DD-r²SCAN": 9.14, "HISS": 8.02, "r²SCAN": 6.33}, "no_cross_section": "The curves give none."}, "agreement_between_methods": {"the_level_lies": {"in the gap's upper half": "HSE06, DD-r²SCAN, HISS and r²SCAN"}, "the_electron's_capture_is": {"inverted": "HSE06, DD-r²SCAN, HISS and r²SCAN"}, "the_hole's_capture_is": {"inverted": "HSE06, DD-r²SCAN, HISS and r²SCAN"}, "range_of_λ_among_the_hybrids_as_percent_of_its_mean": 41}, "atoms_in_HSE06": {"orbital_that_takes_the_carrier": "By Löwdin's projections at x = 0.5 and one k-point, which can make like atoms differ, it has 58% on O3 (mostly p) and 29% on O7 (mostly p), and 1% on the half of the atoms that is furthest from the defect.", "bonds_and_near_distances_that_change_most_Å_from_-3_to_-4": ["O7–O3 2.360 → 3.232", "O2–O3 2.975 → 3.490", "O4–O8 3.161 → 3.324", "Si4–O3 1.606 → 1.541", "Si4–O12 1.638 → 1.691", "Si5–O7 1.564 → 1.525", "Si4–O11 1.625 → 1.664", "O9–Si4 1.618 → 1.657", "O10–Si6 1.609 → 1.633"], "columns": "atom | place at x = 0, in Å from the defect's middle | move to x = 1, in Å | moments at x = 0 and 1, in μB | Bader charges likewise", "nearest_atoms": ["O1 | 0.31 -0.21 0.13 | 0.00 0.04 0.01 | 0.00 0.00 | -1.67 -1.67", "O2 | 1.20 1.82 -1.56 | -0.01 0.04 0.00 | 0.00 0.00 | -1.65 -1.66", "Si1 | -1.00 -0.71 0.91 | 0.00 0.00 -0.03 | 0.00 0.00 | 3.35 3.35", "O3 | -1.75 1.77 -2.00 | -0.53 0.52 0.53 | 0.65 0.00 | -1.05 -1.60", "Si2 | 1.36 0.97 -0.24 | -0.02 0.06 0.00 | 0.00 0.00 | 3.33 3.33", "O4 | -1.04 -2.32 0.97 | 0.08 0.00 -0.02 | 0.00 0.00 | -1.68 -1.68", "O5 | -1.23 -0.18 2.41 | 0.01 -0.03 -0.02 | 0.00 0.00 | -1.68 -1.68", "O6 | -2.27 -0.18 0.04 | 0.01 -0.05 -0.04 | 0.00 0.00 | -1.67 -1.67", "O7 | -1.45 -0.40 -2.88 | 0.11 -0.05 -0.03 | 0.26 0.00 | -1.40 -1.61", "O8 | 0.82 -1.92 3.49 | 0.14 -0.03 0.14 | 0.00 0.00 | -1.62 -1.62", "Si3 | 2.09 2.52 -2.99 | 0.01 -0.02 -0.02 | 0.00 0.00 | 3.35 3.35", "Si4 | -2.58 2.45 -3.19 | -0.10 0.15 0.27 | 0.03 0.00 | 3.32 3.29", "Si5 | -0.41 -1.46 -3.37 | 0.03 -0.06 -0.04 | 0.02 0.00 | 3.30 3.29", "Si6 | -3.71 0.41 0.35 | 0.05 0.06 -0.09 | 0.00 0.00 | 3.35 3.36", "O9 | -3.62 1.47 -3.95 | 0.03 0.07 0.14 | 0.00 0.00 | -1.68 -1.68", "O10 | -4.50 -0.78 1.09 | 0.03 0.11 0.00 | 0.00 0.00 | -1.69 -1.69", "O11 | -1.68 3.16 -4.34 | 0.13 -0.06 0.31 | 0.00 0.00 | -1.68 -1.68", "O12 | -3.49 3.64 -2.52 | -0.18 0.33 -0.31 | 0.03 0.00 | -1.67 -1.68"]}, "curves_in_HSE06": {"columns": "x | Q in u½Å | the cell's energy in eV above its own minimum, of v_Si(-3) | of v_Si(-4). Brackets mark a point that the curve leaves out, as one charge's electrons are changing their state there or before it, and a dash one that wasn't obtained.", "points": ["-0.90 | -5.55 | 2.618 | (7.551)", "-0.70 | -4.30 | 1.432 | 5.740", "-0.50 | -3.05 | 0.641 | 4.094", "-0.30 | -1.81 | 0.199 | 2.830", "0.00 | 0.00 | 0.000 | 1.553", "0.12 | 0.77 | 0.026 | 1.172", "0.25 | 1.53 | 0.096 | 0.861", "0.38 | 2.30 | 0.195 | 0.608", "0.50 | 3.06 | 0.315 | 0.401", "0.62 | 3.83 | 0.449 | 0.236", "0.75 | 4.60 | 0.596 | 0.111", "0.88 | 5.36 | 0.746 | 0.029", "1.00 | 6.13 | 0.903 | 0.000", "1.28 | 7.83 | 1.360 | 0.181", "1.49 | 9.14 | (1.919) | 0.640", "1.70 | 10.41 | – | 1.430", "1.90 | 11.67 | – | 2.625"]}, "host_crystal": {"primitive_cell_Å": ["4.9192 0.0000 0.0000", "-2.4596 4.2602 0.0000", "0.0000 0.0000 5.4160"], "supercell_matrix": [[-2, 1, 0], [-2, -3, 0], [2, 1, 2]], "nearest_image_Å": 13, "means_over_directions_in_r²SCAN": {"optical_permittivity": 2.4, "static_permittivity": 4.5, "mean_longitudinal_optical_phonon_meV": 124}, "masses_of_one_band_and_valley_in_HSE06": {"electron": {"density_of_states": 0.49, "harmonic_mean": 0.49}, "hole": {"density_of_states": 4.2, "harmonic_mean": 3.0}}}, "notes_on_the_results": {"notes_with_values_in_HSE06_unless_they_name_another_method": ["This v_Si(-4) lies 0.19 eV above the lowest that was found at that charge, and so is metastable. The level between the two charges' lowest states is at 5.42 eV from the valence band's edge.", "In HSE06, DD-r²SCAN, HISS and r²SCAN the charge correction of v_Si(-3) is large or fits poorly, so the level is less sure.", "In HSE06, DD-r²SCAN, HISS and r²SCAN the charge correction of v_Si(-4) is large or fits poorly, so the level is less sure.", "In HSE06 and r²SCAN the level stops moving along the line before it reaches the valence band. An excited state, which an extended curve may follow, or other motions could still take it there, so this doesn't show that holes are captured slowly.", "In HSE06, DD-r²SCAN, HISS and r²SCAN an atom moves by over 0.6 Å, so one straight vibration describes the change only roughly.", "In DD-r²SCAN and HISS an atom ended over 0.25 Å from its start, so the values are for another structure than HSE06's.", "In DD-r²SCAN and HISS the carrier changes its orbital on the defect between the minima. The curves keep to one orbital, so barriers beyond that change are less sure.", "A level that involves a strongly relaxed state can depend on the cell. "]}, "run_times": ["HSE06 relaxation and search for lower electronic states in our DFT code, 4 runs (143 atoms): 18 to 43 s each on one H200.", "HSE06 in our DFT code: both charges' relaxations, the points of both curves, and the searches for lower electronic states (143 atoms): 152 s on one H200.", "HSE06 relaxation of the perfect supercell, and band edges in the primitive cell, in our DFT code (144 atoms): 15 s on one H200.", "HSE06 electron–phonon couplings with the band edges in our DFT code (143 atoms): 104 s on one H200.", "DD-r²SCAN in our DFT code: both charges' relaxations, the points of both curves, and the searches for lower electronic states (143 atoms): 358 s on one H200.", "DD-r²SCAN relaxation of the perfect supercell, and band edges in the primitive cell, in our DFT code (144 atoms): 14 s on one H200.", "HISS in our DFT code: both charges' relaxations, the points of both curves, and the searches for lower electronic states (143 atoms): 241 s on one H200.", "HISS relaxation of the perfect supercell, and band edges in the primitive cell, in our DFT code (144 atoms): 24 s on one H200.", "r²SCAN in our DFT code: both charges' relaxations, the points of both curves, and the searches for lower electronic states (143 atoms): 338 s on 32 vCPUs (AMD EPYC).", "r²SCAN relaxation of the perfect supercell, and band edges in the primitive cell, in our DFT code (144 atoms): 10 s on 32 vCPUs (AMD EPYC)."]}